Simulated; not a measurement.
{"material": "amorphous Si₈₈P₁₂ oxide", "family": "silicate glasses and oxynitrides", "design": {"base": "Si", "second": "P", "second_percent": 12, "third": null, "third_percent": 0, "fourth": null, "fourth_percent": 0, "nitrogen": 0}, "nominal_atomic_percent": {"O": 67.32, "P": 3.92, "Si": 28.76}, "method": "One cell of this glass, which learned potentials quenched from the melt and DFT then relaxed. One cell's values scatter about the glass's. Springs kept the hot anions from pairing. So fast a quench leaves more disorder than a real glass has, and the composition may really crystallise or unmix. VASP then calculated the cells in r²SCAN+rVV10 at one k-point, without spin. A cell counts as relaxed if no force is over 0.15 eV/Å. A learned potential proposes how the ions follow a strain or a field, and directions in which it slides are pinned. That can leave one cell's modulus a fifth too high. The moduli are Voigt's averages, an upper bound. Neighbours are counted within 1.32 times the cation's usual distance to its three nearest anions, and their means are over the cations. The mean bond length averages each kind of bond's median. The formation energy is from the elements' crystals and molecules, whose runs had their own cutoff and k-meshes, with no correction. The electrons' responses are plain r²SCAN's. The spectrum is of independent electrons on a finer mesh, with the empty bands raised by HSE06's shift. Tauc's line is fitted where α is 30,000 to 200,000 per cm, and no gap is given where it ends well below the cells' lowest transitions. The index is at 633 nm, from ε∞ in a finite field, with that spectrum's dispersion.", "check_against_measurements": {"summary": "Against measurements on dense films and bulk glasses of oxides and oxynitrides, this method's mean error, and its root-mean-square error in a change, were: density 1% low and 5% (45 cases); Young's modulus 18% low and 21% (29 cases); index 1% high and 3% (34 cases); dielectric constant κ 3% low and 37% (76 cases); Tauc gap 13% low and 23% (31 cases, and 1 with no value). Over amorphous materials of all sorts, they were 1% high and 2% for 50 bond lengths, and 1% high and 13% for 53 coordination numbers. No formation energy or thermal conductivity was compared.", "properties": {"density": {"bar": "met", "least_change_taken_as_resolved": "12%"}, "Young's modulus": {"bar": "missed, with an error in a change of 21% (23% among films), against a bar of 11% and 64% for predicting no change", "least_change_taken_as_resolved": "26%"}, "refractive index": {"bar": "missed, with an error in a change of 4.1% among films, against a bar of 3.5% and 19% for predicting no change", "least_change_taken_as_resolved": "7%"}, "dielectric constant κ": {"bar": "missed, with an error in a change of 37% (45% among films), against a bar of 15% and 90% for predicting no change", "least_change_taken_as_resolved": "57%"}, "Tauc gap": {"bar": "missed, with an error in a change of 23%, against a bar of 9% and 39% for predicting no change", "least_change_taken_as_resolved": "26%"}, "mean bond length": {"bar": "missed, with an error in a change of 2.7% among films, against a bar of 2% and 22% for predicting no change", "least_change_taken_as_resolved": "4%"}, "mean coordination number": {"bar": "missed, with an error in a change of 13% (15% among films), against a bar of 10% and 69% for predicting no change", "least_change_taken_as_resolved": "17%"}}}, "atoms_in_the_cell": {"O": 68, "P": 4, "Si": 29}, "density_g_per_cm3": 2.24, "youngs_modulus_gpa": 61.761, "mean_coordination": 4.03, "mean_bond_length_angstrom": 1.611, "formation_energy_ev_per_atom": -2.85, "bulk_modulus_gpa": 35.361, "shear_modulus_gpa": 25.544, "failures": [], "structure_from_the_learned_potential": {"cubic_cell_side_angstrom": 11.453, "positions_angstrom": {"O": [[9.81, 4.129, 5.57], [0.368, 8.332, 9.6], [8.165, 9.446, 0.773], [5.761, 10.456, 5.874], [8.156, 7.077, 2.069], [11.222, 1.669, 9.465], [3.151, 9.996, 5.973], [10.837, 6.459, 3.292], [2.264, 0.586, 1.03], [3.715, 8.211, 3.264], [10.71, 9.219, 5.397], [7.53, 2.934, 5.776], [7.41, 2.339, 0.196], [4.192, 5.987, 7.678], [2.625, 2.768, 2.373], [11.3, 5.68, 0.71], [1.936, 0.071, 9.978], [8.22, 10.222, 5.147], [6.938, 5.157, 3.641], [10.389, 7.984, 1.147], [1.666, 9.517, 3.789], [3.72, 2.154, 8.795], [3.686, 2.478, 11.409], [1.06, 4.773, 3.141], [7.443, 5.581, 6.032], [9.322, 9.251, 10.109], [0.395, 3.268, 1.096], [6.774, 9.437, 10.057], [4.75, 1.286, 1.982], [4.388, 11.182, 7.984], [9.354, 9.336, 3.078], [10.369, 0.078, 4.287], [7.953, 2.26, 9.156], [11.366, 3.717, 7.838], [1.738, 6.909, 4.479], [6.302, 8.74, 3.912], [9.991, 8.341, 7.7], [6.966, 4.815, 1.164], [2.781, 8.006, 8.93], [10.775, 4.03, 10.409], [9.455, 3.941, 1.047], [11.013, 10.652, 8.753], [4.843, 8.637, 7.487], [5.307, 1.826, 4.554], [0.167, 11.135, 11.384], [1.137, 6.061, 8.765], [5.853, 0.993, 9.774], [1.021, 8.146, 7.208], [1.41, 7.532, 1.975], [8.196, 11.446, 10.697], [1.483, 0.349, 4.966], [6.22, 4.357, 8.628], [0.84, 4.54, 5.5], [1.712, 3.357, 9.855], [8.712, 4.299, 7.819], [5.595, 6.844, 2.226], [5.658, 1.865, 7.161], [0.282, 2.144, 3.403], [3.744, 11.249, 3.783], [2.32, 9.623, 0.314], [11.272, 2.021, 5.949], [5.236, 6.863, 9.59], [8.12, 4.569, 10.367], [5.283, 4.14, 5.593], [4.032, 4.533, 9.969], [5.163, 6.654, 4.862], [10.944, 6.591, 5.728], [6.407, 11.251, 3.446]], "P": [[1.774, 10.935, 0.034], [1.326, 7.5, 8.627], [10.862, 4.249, 0.467], [7.999, 9.848, 10.716]], "Si": [[9.695, 10.07, 4.478], [7.94, 3.87, 0.347], [4.252, 7.481, 8.405], [4.521, 10.07, 6.829], [0.235, 3.216, 9.294], [0.106, 1.116, 4.645], [2.511, 10.621, 4.619], [8.988, 8.448, 1.795], [5.053, 0.68, 3.455], [0.276, 0.198, 9.787], [10.504, 9.122, 9.014], [6.705, 10.145, 4.603], [4.935, 1.167, 8.426], [11.0, 8.003, 6.427], [5.162, 7.644, 3.568], [1.12, 3.285, 2.641], [4.987, 5.346, 8.976], [7.324, 1.34, 10.337], [11.217, 3.622, 6.23], [5.924, 2.656, 5.781], [3.356, 1.773, 1.341], [8.371, 4.26, 6.24], [6.962, 5.995, 2.259], [3.282, 3.12, 9.998], [0.471, 5.839, 4.483], [6.151, 5.403, 5.056], [2.118, 8.008, 3.364], [11.382, 6.911, 1.849], [7.728, 3.866, 8.975]]}}, "structure_relaxed_by_dft": {"cubic_cell_side_angstrom": 11.453, "positions_angstrom": {"O": [[9.808, 4.14, 5.56], [0.358, 8.32, 9.595], [8.168, 9.449, 0.767], [5.754, 10.443, 5.872], [8.159, 7.078, 2.071], [11.229, 1.667, 9.481], [3.142, 9.999, 5.979], [10.842, 6.462, 3.281], [2.274, 0.573, 1.031], [3.718, 8.226, 3.267], [10.717, 9.22, 5.392], [7.529, 2.948, 5.788], [7.43, 2.338, 0.196], [4.187, 5.979, 7.672], [2.626, 2.758, 2.377], [11.309, 5.679, 0.71], [1.94, 0.054, 9.982], [8.223, 10.209, 5.149], [6.934, 5.168, 3.651], [10.385, 7.985, 1.131], [1.665, 9.526, 3.785], [3.711, 2.14, 8.8], [3.68, 2.472, 11.408], [1.049, 4.762, 3.15], [7.434, 5.593, 6.04], [9.3, 9.245, 10.096], [0.402, 3.271, 1.091], [6.755, 9.45, 10.074], [4.757, 1.283, 1.983], [4.395, 11.176, 7.989], [9.359, 9.337, 3.072], [10.364, 0.079, 4.284], [7.976, 2.268, 9.152], [11.357, 3.71, 7.837], [1.739, 6.918, 4.471], [6.312, 8.732, 3.91], [9.988, 8.337, 7.693], [6.974, 4.811, 1.176], [2.763, 7.981, 8.932], [10.777, 4.031, 10.413], [9.467, 3.96, 1.05], [11.009, 10.647, 8.765], [4.828, 8.629, 7.488], [5.319, 1.827, 4.556], [0.175, 11.124, 11.396], [1.109, 6.05, 8.757], [5.866, 1.004, 9.77], [1.017, 8.133, 7.208], [1.414, 7.54, 1.968], [8.207, 11.441, 10.686], [1.477, 0.356, 4.97], [6.232, 4.36, 8.623], [0.845, 4.552, 5.509], [1.713, 3.364, 9.853], [8.724, 4.324, 7.82], [5.592, 6.844, 2.222], [5.654, 1.871, 7.166], [0.276, 2.133, 3.387], [3.744, 11.258, 3.794], [2.32, 9.61, 0.315], [11.265, 2.031, 5.938], [5.231, 6.862, 9.589], [8.125, 4.575, 10.372], [5.277, 4.144, 5.6], [4.042, 4.524, 9.962], [5.152, 6.661, 4.861], [10.936, 6.593, 5.713], [6.408, 11.243, 3.45]], "P": [[1.783, 10.923, 0.039], [1.31, 7.486, 8.627], [10.87, 4.252, 0.465], [7.99, 9.85, 10.716]], "Si": [[9.697, 10.069, 4.474], [7.949, 3.873, 0.353], [4.241, 7.471, 8.407], [4.516, 10.064, 6.833], [0.236, 3.217, 9.294], [0.099, 1.12, 4.64], [2.506, 10.629, 4.623], [8.988, 8.45, 1.789], [5.057, 0.681, 3.459], [0.279, 0.192, 9.798], [10.49, 9.117, 9.015], [6.706, 10.136, 4.606], [4.936, 1.166, 8.429], [10.996, 8.001, 6.421], [5.162, 7.647, 3.563], [1.12, 3.278, 2.639], [4.993, 5.342, 8.971], [7.341, 1.343, 10.331], [11.213, 3.631, 6.228], [5.922, 2.66, 5.788], [3.36, 1.767, 1.342], [8.374, 4.277, 6.242], [6.963, 5.998, 2.264], [3.282, 3.117, 9.997], [0.476, 5.84, 4.478], [6.14, 5.411, 5.065], [2.121, 8.018, 3.357], [11.384, 6.92, 1.837], [7.742, 3.876, 8.974]]}}, "run_times": ["melt and quench on the learned potential PET-MAD-S 1.6 (with VASP's single points, to correct its pressure), 6 runs (101 atoms): 4,545 to 4,754 s each on 4 vCPUs (AMD EPYC).", "r²SCAN+rVV10 relaxation in VASP, 6 runs (101 atoms): 216 to 509 s each on 16 vCPUs (AMD EPYC, Intel Xeon).", "r²SCAN response to a field in VASP, 4 runs (101 atoms): 629 to 1,829 s each on 16 vCPUs (AMD EPYC, Intel Xeon).", "r²SCAN response to a field in VASP (again, by damped steps, as the Born charges had missed their sum rule), 2 runs (101 atoms): 1,678 to 2,145 s each on 16 vCPUs (AMD EPYC).", "r²SCAN+rVV10 force constants in VASP, 4 runs (101 atoms): 578 to 682 s each on 16 vCPUs (AMD EPYC).", "r²SCAN+rVV10 elastic constants in VASP, 6 runs (101 atoms): 649 to 1,135 s each on 16 vCPUs (AMD EPYC, Intel Xeon).", "HSE06 levels in VASP, 4 runs (101 atoms): 145 to 204 s each on 16 vCPUs (AMD EPYC).", "r²SCAN optical spectrum in VASP, 4 runs (101 atoms): 343 to 603 s each on 16 vCPUs (AMD EPYC, Intel Xeon)."]}